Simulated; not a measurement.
{"formula": "Cu2HgSiTe3Se", "space_group": "Cm", "property": "Raman spectrum", "method": {"name": "harmonic modes at Γ, from force constants by displacements in r²SCAN+rVV10, and Born charges and Raman tensors by perturbation theory in r²SCAN, with Placzek's formula for a powder's areas at 532 nm and 300 K, off resonance", "program": "The DFT code, with our own scripts for the modes, their symmetries and their areas", "known_error": "In our tests on 40 insulators, half of 110 measured Raman lines were met within 1.4%, and nine in ten within 7%."}, "notes": ["Strongest means of largest area. Widths aren't calculated, and a narrow line may stand taller.", "Only a few kinds of bond are examined in naming a mode's motion, so it may also stretch others.", "Copper's filled 3d levels lie too high in r²SCAN, which often makes the gap far too narrow, so the electrons' response may be several times too large.", "Stability away from Γ wasn't calculated.", "The remaining notes are on the crystal's structure and ground state.", "r²SCAN+rVV10 puts Cu's and Ag's filled d levels too high, so such a compound's gap is typically 0.6 to 1.1 eV too narrow, and can close.", "With spin–orbit coupling a gap in r²SCAN+rVV10 is usually too narrow, so it needn't be nearer the real one than the gap without."], "caution": "Some of these results are doubtful; see the notes after them.", "structure": {"cell": {"a": 8.51, "b": 8.543, "c": 7.121, "beta": 126.05}, "sites": [["Cu", "4b", 0, 0.2365, 0], ["Hg", "2a", 0.5011, 0, 0.4891], ["Si", "2a", 0.0069, 0, 0.4757], ["Te", "2a", 0.6368, 0, 0.2091], ["Te", "4b", 0.1328, 0.2275, 0.7585], ["Se", "2a", 0.0989, 0, 0.2275]], "relaxed_in": "r²SCAN+rVV10", "starting_structure": "a calculated one from the Open Quantum Materials Database"}, "values": {"lines_allowed_by_symmetry": 21, "strongest_line_cm-1": null, "strongest_line_percent_of_area": null, "strongest_line_efficiency_1e-9_per_cm_per_sr": null, "total_efficiency_1e-9_per_cm_per_sr": null, "lines": [{"frequency_cm-1": 30, "symmetry": "A′", "area_percent_of_strongest": null, "kinetic_energy_and_motion": "Hg 53%, Te 29%, Cu 16%"}, {"frequency_cm-1": 37, "symmetry": "A″", "area_percent_of_strongest": null, "kinetic_energy_and_motion": "Hg 39%, Te 30%, Cu 22%"}, {"frequency_cm-1": 52, "symmetry": "A′", "area_percent_of_strongest": null, "kinetic_energy_and_motion": "Hg 58%, Te 25%"}, {"frequency_cm-1": 65, "symmetry": "A″", "area_percent_of_strongest": null, "kinetic_energy_and_motion": "Cu 65%, Te 29%"}, {"frequency_cm-1": 85, "symmetry": "A″", "area_percent_of_strongest": null, "kinetic_energy_and_motion": "Te 61%, Cu 29%"}, {"frequency_cm-1": 85, "symmetry": "A′", "area_percent_of_strongest": null, "kinetic_energy_and_motion": "Te 39%, Cu 29%, Se 20%"}, {"frequency_cm-1": 116, "symmetry": "A′", "area_percent_of_strongest": null, "kinetic_energy_and_motion": "Te 38%, Cu 24%, Hg 22%"}, {"frequency_cm-1": 124, "symmetry": "A″", "area_percent_of_strongest": null, "kinetic_energy_and_motion": "Te 46%, Hg 32%, Cu 21%"}, {"frequency_cm-1": 138, "symmetry": "A′", "area_percent_of_strongest": null, "kinetic_energy_and_motion": "Cu 48%, Te 44%"}, {"frequency_cm-1": 142, "symmetry": "A′", "area_percent_of_strongest": null, "kinetic_energy_and_motion": "Te 53%, Cu 34%"}, {"frequency_cm-1": 145, "symmetry": "A″", "area_percent_of_strongest": null, "kinetic_energy_and_motion": "Te 74%, Se 20%"}, {"frequency_cm-1": 151, "symmetry": "A′", "area_percent_of_strongest": null, "kinetic_energy_and_motion": "Te 62%, Se 17%"}, {"frequency_cm-1": 163, "symmetry": "A′", "area_percent_of_strongest": null, "kinetic_energy_and_motion": "Te 51%, Se 31%, Cu 16%"}, {"frequency_cm-1": 163, "symmetry": "A″", "area_percent_of_strongest": null, "kinetic_energy_and_motion": "Cu 57%, Te 40%"}, {"frequency_cm-1": 169, "symmetry": "A″", "area_percent_of_strongest": null, "kinetic_energy_and_motion": "Te 54%, Cu 46%"}, {"frequency_cm-1": 172, "symmetry": "A′", "area_percent_of_strongest": null, "kinetic_energy_and_motion": "Se 42%, Cu 36%, Te 20%"}, {"frequency_cm-1": 180, "symmetry": "A′", "area_percent_of_strongest": null, "kinetic_energy_and_motion": "Cu 51%, Te 34%"}, {"frequency_cm-1": 193, "symmetry": "A″", "area_percent_of_strongest": null, "kinetic_energy_and_motion": "Se 54%, Cu 39%; stretches Cu–Se"}, {"frequency_cm-1": 327, "symmetry": "A″", "area_percent_of_strongest": null, "kinetic_energy_and_motion": "Si 89%"}, {"frequency_cm-1": 336, "symmetry": "A′", "area_percent_of_strongest": null, "kinetic_energy_and_motion": "Si 87%"}, {"frequency_cm-1": 376, "symmetry": "A′", "area_percent_of_strongest": null, "kinetic_energy_and_motion": "Si 86%; stretches Si–Se"}], "optical_modes_by_where_symmetry_allows_them": {"Raman and infrared": "12A′ + 9A″"}, "mean_electronic_permittivity": null}, "ground_state": {"method": "r²SCAN+rVV10", "program": "dft", "energy_above_hull_meV_per_atom": 23, "magnetic_order": "none"}, "notes_on_the_results": {"notes": ["In r²SCAN+rVV10 the crystal has almost no gap, so any laser would be in resonance.", "In r²SCAN+rVV10 the least direct gap is only 0.26 eV, under our limit of 0.3 eV, below which the response to a field may not be converged.", "In r²SCAN+rVV10 the least direct gap is only 0.26 eV, under our limit of 0.7 eV, below which a response of third order depends strongly on the gap, and may not be converged. So the lines' areas, the permittivity and any longitudinal frequency are unsettled, and nothing that rests on them counts as a value.", "Its lines under 50 cm⁻¹ aren't counted among the strongest, in the shares or in the efficiencies. They lie close to the laser's own line, and their areas go nearly as the inverse square of an unsure frequency. As calculated, and in percent of the strongest line above 50 cm⁻¹, those areas are 121 at 30 and 27 at 37 cm⁻¹.", "By the unsettled areas, the line of largest area above 50 cm⁻¹, at 163 cm⁻¹ and of symmetry A′, has an efficiency of 24627 × 10⁻⁹ per cm and steradian, and 19% of the area of all the transverse lines above 50 cm⁻¹. Together, they have 129695 × 10⁻⁹ per cm and steradian.", "The line at 52 cm⁻¹ is 76% as strong as the strongest, so the calculation's error could make them change places.", "A spectrum might not resolve the strongest and the line at 163.2 cm⁻¹. As one line, they would have an efficiency of 31253 × 10⁻⁹ per cm and steradian, but only vibrations that symmetry makes equal count as one line here.", "In the vibration at 163 cm⁻¹, with the largest move of an atom taken as 0.1 Å, the first-order changes of length include +0.05 Å for Si–Se (2.32 Å long), +0.05 Å for Cu–Se (2.41 Å long), +0.05 to +0.08 Å for Si–Te (2.54 to 2.55 Å long), −0.07 to −0.03 Å for Cu–Te (2.55 to 2.57 Å long, and changing most at 2.57), −0.10 Å for Hg–Se (2.77 Å long) and −0.02 to +0.02 Å for Hg–Te (2.80 to 2.83 Å long).", "For the three strongest lines above 50 cm⁻¹ by the unsettled areas, the sites with at least 15% of the kinetic energy are: Se (31%), Te1 (29%), Te2 (22%) and Cu (16%) in the A′ line at 163 cm⁻¹; Hg (58%) and Te2 (19%) in the A′ line at 52 cm⁻¹; Te2 (50%) and Cu (34%) in the A′ line at 142 cm⁻¹. An element's sites are numbered in the structure's order.", "With a least direct gap of only 0.26 eV in r²SCAN+rVV10, the Raman strengths are rough, and in our test a gap of 1.2 eV gave ZnO the wrong strongest line. They grow fast as a gap narrows, so any error in the gap shows in them, and a laser of 2.33 eV that is near the real gap, or above it, gives other strengths, by resonance.", "Polar modes are given at their transverse frequencies, with only the Raman area that is scattered within about 15 cm⁻¹ of those. Their longitudinal and oblique waves scatter at other frequencies, up to 382 cm⁻¹, and are left out of the lines, the total and the shares.", "Spin–orbit coupling, which this spectrum leaves out, closes the crystal's calculated gap, and if it closes the real one these values don't hold."]}, "run_times": {"this_property": ["r²SCAN+rVV10 finite-difference Γ-point phonons with their ground state, 2 runs (8 atoms): 5.0 min (200 k-points) and 13 min (800 k-points) on 16 vCPUs (AMD EPYC).", "r²SCAN DFPT permittivity and Born charges with their ground state (8 atoms, 200 k-points, further k-points of its own for the field's response): 10 s on one H100 GPU.", "r²SCAN DFPT Raman tensors and χ⁽²⁾ with their ground state (8 atoms, 4×4×4 k-mesh, 968-point k-mesh for the density and further k-points of its own for the field's response): 26 min on 16 vCPUs (AMD EPYC).", "Together these used 12 vCPU-hours and 10 s of an H100."]}}